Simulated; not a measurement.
{"material": "amorphous SiO₂/largely crystalline HfO₂ with an oxide layer of Th, at 3.6×10¹⁴ cations/cm²", "family": "thinner and thicker dipole layers between amorphous silica and largely crystalline hafnia", "design": {"dopant": "Th", "codopant": null, "share": 50, "cations": 4}, "added_cations_1e14_per_cm2": {"Th": 3.63}, "method": "Learned potentials made this structure. NEP89 quenched the two films, and PET-MAD relaxed them, and then, with every mass set to 25 u, melted the middle of the stack at 5000 K, held it at 3200 K for 4.5 ps, cooled it to 1400 K in 9 ps and then to 100 K, and relaxed it. r²SCAN at 500 eV (PAW, Γ point, dipole correction) then relaxed it for up to 12 steps, towards 0.12 eV/Å. Atoms tagged 0 stayed where the potentials put them, and those tagged 2 moved as one body. The undoped stacks' and crystalline oxides' values were calculated beforehand in the DFT code, with the same PAW files. A threshold shift is the vacuum step of a blank, which is the same stack with a layer of HfO₂, less this stack's. The blank's layer has as many cations as this one. What HSE06 adds to the blank is taken from a blank with eight. No cell was tested for whether bonds still join the silica to the hafnia.", "check_against_measurements": "At this dose the method failed its check. With La, Al and Y, mean shifts from the blank were 0.165 V off, where predicting no shift gives 0.166, though the three came out in the measured order. From the stack with no layer, which wasn't the check's zero, they were 0.05 V off. The measured values were interpolated or scaled from other doses, and the other elements and quantities are unchecked at this one. No measured shift was compared for Th.", "limits": "There is no silicon channel, gate metal or fixed charge, and the layer was put at the interface by hand. The potentials have no explicit long-range electrostatics. PET-MAD's energies favour large dipoles more than r²SCAN's do, so it probably exaggerates differences between layers. The slab's free faces can set its gap. The melt's height is fixed by an assumed volume for each oxide, which the added thickness mostly repeats.", "note": "This is one small glass. Its step scatters from glass to glass by 0.6 to 1.2 V, depending on the layer, so only the mean of many is a prediction. A state's shares are as the DFT code divides it among the atoms, and another division would give other shares.", "zero_of_the_shifts": "The blank only adds HfO₂ to HfO₂, which should shift nothing, yet its vacuum step lies 0.21 ± 0.05 V from that of the stack with no layer, for an unknown cause. So the zero of these shifts is unsure by about that much, and those from the blank were mostly more negative than the measured ones.", "threshold_shift_of_all_cells_V": {"mean": -0.391, "standard_error": 0.071, "cells": 128, "mean_from_the_stack_with_no_layer": -0.178}, "r2SCAN": {"vacuum_step_hafnia_less_silica_eV": -0.514, "slab_gap_eV": 4.291, "highest_filled_state_shares": {"O": 0.96, "Si": 0.0, "Hf": 0.04, "Th": 0.0}, "lowest_empty_state_shares": {"O": 0.54, "Si": 0.15, "Hf": 0.07, "Th": 0.23}, "threshold_shift_V": -0.908, "largest_force_left_eV_per_angstrom": 0.087, "dopants": {"Th": {"effective_coordination_number": 4.77, "oxygen_bond_angstrom": 2.282, "share_of_its_oxygens_on_Si": 0.71, "share_of_its_oxygens_on_Hf": 0.47}}, "Si_O_Si_bridges": 39, "oxygens_on_one_Si": 19, "O_O_bonds": 0}, "HSE06_on_that_structure": {"vacuum_step_hafnia_less_silica_eV": -0.625, "slab_gap_eV": 5.38}, "structure_from_the_learned_potentials": {"cell_angstrom": [10.5, 10.5, 28.0], "elements": "O Si Si Si O O O Si O O O O O O O Si O O Si Si O O Si O O Si O O Si O Si O Si O Si O O O Si O O O O O Si Si O O O Si O O O O Si O O Si O O O O O Si O Si O Si Si Si O O O O Hf O O O Hf Hf O Hf O Hf Hf O O Hf O O O O Hf O O O O Hf Hf O O O Hf O O Hf O O O O Hf O Hf Hf O O Hf Hf Hf O O O O O O O O O Hf O O Hf Hf Hf Hf O O O O Hf O O O O O O Th O O Th Th O O Th O O", "tags": "000101011001010100111011011100010111100000010000100101010111101011000101121212111112222212121112122222221121222112121211212212111121221211222111111111111111", "positions_angstrom": [[7.743, 0.365, 5.454], [9.655, 6.299, 8.073], [7.18, 1.645, 6.33], [9.784, 5.789, 11.021], [1.966, 5.513, 5.656], [2.759, 3.961, 9.586], [10.245, 7.582, 7.288], [1.955, 9.55, 10.24], [0.518, 10.326, 10.484], [6.762, 8.245, 5.26], [7.498, 1.3, 7.908], [9.484, 2.004, 9.884], [8.402, 5.485, 7.423], [5.99, 2.194, 10.739], [0.429, 5.288, 7.995], [8.548, 0.422, 13.764], [3.124, 0.401, 6.681], [3.268, 7.054, 7.419], [1.083, 7.577, 12.544], [1.84, 3.828, 10.921], [8.515, 4.959, 11.605], [9.973, 4.476, 5.703], [5.316, 7.103, 11.048], [4.25, 8.079, 11.801], [5.882, 6.712, 7.247], [8.315, 5.598, 16.294], [6.782, 7.974, 11.354], [7.251, 10.074, 9.967], [1.796, 0.036, 7.551], [5.55, 1.588, 6.13], [4.544, 6.226, 8.005], [1.703, 8.25, 11.169], [3.195, 3.532, 8.097], [9.381, 6.536, 9.635], [3.666, 0.801, 14.706], [9.893, 0.13, 14.697], [7.852, 4.373, 15.319], [1.057, 1.199, 8.445], [6.973, 10.341, 8.456], [4.412, 6.795, 5.121], [4.245, 4.676, 7.623], [9.366, 8.758, 5.269], [4.045, 2.17, 8.206], [6.862, 3.471, 13.113], [7.913, 9.271, 5.849], [8.308, 4.665, 6.025], [7.144, 5.593, 5.222], [2.264, 9.379, 8.596], [2.94, 3.802, 12.099], [2.872, 6.86, 5.841], [5.365, 10.351, 8.098], [4.836, 6.71, 9.553], [7.734, 9.245, 7.498], [3.162, 0.034, 10.704], [6.051, 6.814, 5.636], [1.365, 2.258, 10.897], [7.751, 3.126, 5.999], [7.063, 9.606, 11.48], [0.837, 0.622, 19.206], [2.159, 6.487, 13.029], [8.393, 6.845, 15.209], [1.903, 3.441, 7.085], [10.142, 6.908, 12.101], [0.908, 4.65, 6.562], [0.568, 4.796, 10.89], [4.652, 9.118, 12.968], [0.64, 10.018, 6.58], [0.274, 8.526, 6.088], [4.538, 0.976, 7.248], [0.415, 1.332, 9.913], [1.712, 7.989, 5.451], [8.214, 0.106, 12.104], [5.968, 9.026, 17.316], [2.193, 5.767, 21.058], [7.048, 2.233, 18.685], [10.166, 2.272, 20.852], [8.014, 9.265, 14.059], [2.194, 9.268, 21.061], [6.21, 2.936, 15.003], [5.438, 5.733, 18.682], [0.403, 8.924, 16.756], [2.246, 5.717, 18.195], [5.418, 8.406, 14.196], [3.659, 9.266, 22.458], [6.324, 0.523, 21.356], [7.439, 2.274, 21.059], [4.911, 5.772, 20.874], [6.324, 7.521, 21.357], [1.084, 3.711, 14.256], [4.954, 0.52, 22.831], [0.845, 4.263, 19.069], [7.77, 4.023, 22.875], [7.751, 9.286, 18.525], [4.41, 2.133, 14.004], [10.432, 2.37, 16.702], [7.436, 9.273, 21.062], [3.902, 4.671, 18.075], [3.659, 2.266, 22.458], [8.916, 2.271, 22.439], [10.208, 7.522, 22.806], [7.768, 0.524, 22.874], [10.165, 5.771, 20.851], [3.658, 5.766, 22.456], [4.911, 9.272, 20.875], [6.198, 3.994, 19.335], [6.481, 9.68, 15.471], [2.511, 7.516, 22.875], [8.869, 7.679, 18.878], [2.511, 4.016, 22.874], [4.955, 7.518, 22.832], [1.08, 0.517, 21.339], [2.12, 5.839, 16.276], [1.122, 9.247, 18.484], [1.079, 4.016, 21.337], [9.76, 5.563, 17.034], [2.511, 0.516, 22.879], [0.382, 2.004, 14.881], [8.916, 5.77, 22.439], [10.245, 2.293, 18.644], [3.84, 7.145, 18.559], [10.21, 4.018, 22.807], [1.156, 7.319, 19.17], [10.207, 0.521, 22.807], [4.955, 4.02, 22.833], [6.253, 7.655, 19.325], [4.912, 2.273, 20.876], [6.223, 0.314, 19.219], [5.693, 10.184, 12.193], [4.617, 9.003, 18.779], [5.26, 4.759, 14.745], [2.194, 2.265, 21.061], [9.251, 5.696, 18.93], [1.079, 7.518, 21.337], [8.915, 9.271, 22.439], [9.711, 8.633, 15.237], [7.438, 5.772, 21.06], [4.766, 0.258, 15.712], [8.68, 3.619, 18.848], [7.769, 7.521, 22.873], [6.324, 4.022, 21.357], [10.164, 9.271, 20.852], [2.954, 9.715, 18.111], [8.644, 0.902, 18.609], [6.383, 2.462, 16.894], [9.276, 1.945, 13.334], [0.61, 8.43, 13.813], [8.074, 2.621, 11.433], [7.266, 5.773, 17.556], [7.197, 1.016, 14.596], [4.136, 1.771, 11.582], [7.036, 5.698, 13.456], [5.515, 5.774, 11.9], [8.237, 9.43, 16.603], [2.842, 4.948, 14.394], [3.531, 10.21, 13.435], [2.184, 1.174, 15.129]]}, "structure_after_r2SCAN": {"cell_angstrom": [10.5, 10.5, 28.0], "elements": "O Si Si Si O O O Si O O O O O O O Si O O Si Si O O Si O O Si O O Si O Si O Si O Si O O O Si O O O O O Si Si O O O Si O O O O Si O O Si O O O O O Si O Si O Si Si Si O O O O Hf O O O Hf Hf O Hf O Hf Hf O O Hf O O O O Hf O O O O Hf Hf O O O Hf O O Hf O O O O Hf O Hf Hf O O Hf Hf Hf O O O O O O O O O Hf O O Hf Hf Hf Hf O O O O Hf O O O O O O Th O O Th Th O O Th O O", "tags": "000101011001010100111011011100010111100000010000100101010111101011000101121212111112222212121112122222221121222112121211212212111121221211222111111111111111", "positions_angstrom": [[7.743, 0.365, 5.454], [9.655, 6.299, 8.073], [7.18, 1.645, 6.33], [9.74, 5.651, 11.039], [1.966, 5.513, 5.656], [2.722, 4.001, 9.558], [10.245, 7.582, 7.288], [1.938, 9.463, 10.256], [0.525, 10.283, 10.481], [6.762, 8.245, 5.26], [7.498, 1.3, 7.908], [9.534, 1.992, 9.964], [8.402, 5.485, 7.423], [5.956, 1.994, 10.8], [0.429, 5.288, 7.995], [8.462, 0.197, 13.825], [3.124, 0.401, 6.681], [3.268, 7.054, 7.419], [1.031, 7.466, 12.558], [1.869, 3.775, 10.916], [8.477, 4.805, 11.623], [9.973, 4.476, 5.703], [5.305, 6.989, 11.052], [4.213, 7.941, 11.791], [5.882, 6.712, 7.247], [8.304, 5.306, 16.36], [6.751, 7.868, 11.27], [7.245, 10.036, 9.965], [1.796, 0.036, 7.551], [5.55, 1.588, 6.13], [4.544, 6.226, 8.005], [1.637, 8.15, 11.166], [3.195, 3.532, 8.097], [9.364, 6.433, 9.652], [3.593, 0.574, 14.789], [9.771, -0.074, 14.816], [7.81, 4.114, 15.357], [1.057, 1.199, 8.445], [6.973, 10.341, 8.456], [4.412, 6.795, 5.121], [4.245, 4.676, 7.623], [9.366, 8.758, 5.269], [4.045, 2.17, 8.206], [6.777, 3.275, 13.162], [7.913, 9.271, 5.849], [8.308, 4.665, 6.025], [7.144, 5.593, 5.222], [2.264, 9.379, 8.596], [2.976, 3.754, 12.09], [2.872, 6.86, 5.841], [5.365, 10.351, 8.098], [4.823, 6.634, 9.554], [7.734, 9.245, 7.498], [3.163, -0.107, 10.759], [6.051, 6.814, 5.636], [1.486, 2.175, 10.881], [7.751, 3.126, 5.999], [7.03, 9.482, 11.456], [0.832, 0.225, 19.261], [2.094, 6.377, 13.083], [8.363, 6.583, 15.303], [1.903, 3.441, 7.085], [10.099, 6.771, 12.118], [0.908, 4.65, 6.562], [0.54, 4.669, 10.91], [4.622, 8.958, 12.969], [0.64, 10.018, 6.58], [0.274, 8.526, 6.088], [4.538, 0.976, 7.248], [0.454, 1.296, 9.932], [1.712, 7.989, 5.451], [8.197, -0.102, 12.148], [5.878, 8.641, 17.332], [2.188, 5.358, 21.113], [7.044, 1.86, 18.736], [10.161, 1.862, 20.906], [7.935, 9.034, 14.102], [2.189, 8.858, 21.116], [6.169, 2.708, 15.068], [5.409, 5.329, 18.745], [0.319, 8.576, 16.814], [2.232, 5.301, 18.258], [5.367, 8.197, 14.181], [3.654, 8.857, 22.513], [6.319, 0.114, 21.411], [7.434, 1.865, 21.114], [4.906, 5.363, 20.929], [6.319, 7.112, 21.412], [1.085, 3.411, 14.22], [4.949, 0.111, 22.886], [0.859, 3.84, 19.143], [7.764, 3.614, 22.93], [7.687, 8.902, 18.556], [4.304, 1.957, 14.153], [10.438, 2.112, 16.773], [7.431, 8.863, 21.116], [3.888, 4.256, 18.142], [3.654, 1.856, 22.513], [8.911, 1.862, 22.494], [10.203, 7.112, 22.861], [7.763, 0.115, 22.929], [10.16, 5.361, 20.906], [3.653, 5.357, 22.511], [4.906, 8.862, 20.93], [6.194, 3.603, 19.39], [6.398, 9.422, 15.531], [2.506, 7.106, 22.93], [8.845, 7.322, 18.921], [2.506, 3.607, 22.929], [4.95, 7.108, 22.887], [1.074, 0.107, 21.394], [2.112, 5.466, 16.347], [1.031, 8.834, 18.56], [1.074, 3.607, 21.392], [9.741, 5.203, 17.098], [2.506, 0.107, 22.934], [0.319, 1.762, 14.938], [8.911, 5.361, 22.494], [10.244, 1.901, 18.707], [3.811, 6.724, 18.656], [10.204, 3.609, 22.862], [1.103, 6.892, 19.221], [10.202, 0.112, 22.862], [4.95, 3.611, 22.888], [6.228, 7.271, 19.368], [4.907, 1.864, 20.93], [6.212, -0.08, 19.267], [5.668, 10.022, 12.205], [4.565, 8.592, 18.833], [5.214, 4.572, 14.801], [2.189, 1.856, 21.116], [9.23, 5.324, 18.997], [1.074, 7.108, 21.392], [8.91, 8.861, 22.494], [9.646, 8.407, 15.273], [7.433, 5.362, 21.115], [4.68, -0.016, 15.783], [8.681, 3.24, 18.934], [7.764, 7.112, 22.928], [6.319, 3.613, 21.412], [10.159, 8.862, 20.906], [2.874, 9.236, 18.178], [8.638, 0.536, 18.652], [6.412, 2.143, 16.932], [9.186, 1.73, 13.412], [0.528, 8.334, 13.808], [8.034, 2.446, 11.506], [7.26, 5.417, 17.628], [7.078, 0.78, 14.606], [4.105, 1.625, 11.684], [6.946, 5.499, 13.544], [5.512, 5.664, 11.906], [8.151, 9.15, 16.643], [2.784, 4.741, 14.381], [3.512, 10.052, 13.453], [2.092, 0.88, 15.185]]}, "run_times": ["melt and quench of 2 cells with the learned potential PET-MAD, 64 runs (156 atoms): 2,173 to 4,870 s each on 4 vCPUs (AMD EPYC, Intel Xeon).", "r²SCAN relaxation, 128 runs (156 atoms): 116 to 802 s each on 16 vCPUs (AMD EPYC, Intel Xeon).", "HSE06 single point, 4 runs (156 atoms): 356 to 681 s each on 16 vCPUs (AMD EPYC, Intel Xeon)."]}